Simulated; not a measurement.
{"fragment": "CH3OH", "formula": "CH4O", "covered_by": "acac*, 3 in the cell, or 1.6 a nm²", "abbreviations": {"acac": "acetylacetonate, C5H7O2"}, "face": "Ir(211)", "about": "Part of a network of reactions for the thermal atomic layer deposition of Ir on itself. The slab was cut from the crystal at rev-vdW-DF2's lattice (a = 3.859 Å), and is 8.5 Å thick, with its lowest 50% of atoms held. It has (111) terraces three atoms wide, between (100) steps. In rev-vdW-DF2's tests of this slab with Cl, CO and an adatom, a finer k-mesh than the energies' moved an energy of adsorption by up to 0.008 eV (0.4%), a wider cell (where the site was the same) by 0.009 eV (0.5%), and more held layers by 0.02 eV (1.2%), where the percentages are of those energies' mean size.", "method": "Plane-wave PAW DFT in our DFT code. rev-vdW-DF2 made the structures and vibrations, from starts that learned potentials proposed, and r²SCAN+rVV10, optB88-vdW and RPBE are single points on those structures. optB88-vdW is close kin to rev-vdW-DF2, so their agreement shows little. RPBE has no dispersion, so it binds large fragments too weakly, to the slab and to each other. A star marks what is adsorbed. Energies are electronic, with no zero-point energy unless they say so. PET-MAD ran with D3 dispersion. The slab is Ir120, with its lowest 60 atoms held, in a cell of 1.82 nm² by 27.5 Å, with a dipole correction. Its k-mesh is 2×2 shifted for structures and 2×2 shifted for energies, which are extrapolated from a Gaussian smearing of 0.2 eV. Each energy had a search for lower electronic states. rev-vdW-DF2's also tested for a magnet, and the other methods have spin only where it found one. In a bond or a structure the slab's atoms are marked (s) and the layer's (l), and z is from the slab's highest atom under the layer alone. Atoms count as bonded within 1.22 times the sum of their covalent radii plus 0.1 Å, and hollows of different stacking aren't told apart. Wavenumbers are with the slab held still, so by the reduced mass the stretch of a bond to one of its atoms is too low, by up to about half where that atom is much the lighter. The layer is held still too, so the stretch of a heavy atom's bond to one of its light atoms can be several times too low. The layer's copies are spectators, and whatever the equation names is added to them. Every structure has that same count, which stay whole on the slab but are arranged anew, and its energy is taken against the layer alone, as its own search arranged it, which needn't be the lowest way. What is added can squeeze the spectators into the rest of a small cell, which can cost more than on a wide face at this coverage. Only a metal atom that is added, bare or in a complex, may bond to spectators, and not if one of its ligands is their like. Any other bond to one counts as another species, and so as another step. Whether such a layer would form, or last at a process's temperature, isn't tested here.", "the_layer_alone_in_rev-vdW-DF2": {"copies_by_their_bonds": {"C to 1 Ir (×2); O to 1 Ir (×2)": 2, "C to 1 Ir (×3); O to 1 Ir (×2)": 1}}, "known_errors": ["Against 9 binding energies of H, O and small molecules on Ru, Rh and Ir, derived from measurements, the mean absolute error was 0.33 eV (29% of the mean size) in rev-vdW-DF2, 0.49 (43%) in r²SCAN+rVV10, 0.33 (29%) in optB88-vdW and 0.29 (25%) in RPBE. In rev-vdW-DF2, all of them were too strong. RPBE's error is mostly that of NH₃ and two alkanes, which it binds too weakly or not at all. In rev-vdW-DF2, 7 differences between them of over 0.2 eV (0.61 on average) were 25% off, and 100% had the right sign. So rev-vdW-DF2 missed our pass mark (0.2 eV and 25%, with differences under 50% off and 85% right in sign). Trends between faces are barely tested. No measured case had a halogen, a precursor or a large ligand, or was on Mo or a compound.", "That check is of clean faces. Among spectators only two values were checked, water's binding among O on Ru and CO's barrier to burning among O on Rh (with 0.44 of a layer, against the measured 0.5), and the mean absolute error was 0.18 eV (20% of the mean size) in rev-vdW-DF2, 0.33 (37%) in r²SCAN+rVV10, 0.18 (21%) in optB88-vdW and 0.27 (30%) in RPBE. These are too few for a pass.", "A lower arrangement may exist. A fragment that is no step's reactant has seldom had such a start.", "Of 161 random states and tops on covered faces, a search twice as long from another seed found one lower by over 0.1 eV for 29 (18%), by 1.12 eV at most, and only a higher one for 25. It found one for 1 of the 2 that had none.", "In 14 random cases with no spin in the narrower cells, VASP's r²SCAN+rVV10 gave the saddles' heights over their two ends within 0.008 eV of this program's on average (1.0% of their mean size), and 0.04 eV at worst."], "search": "The learned potential PET-MAD relaxed 66 starts, and then 32 changes to the lowest. Another learned potential relaxed the lowest again. DFT relaxed 4 of the proposed structures.", "reaction": "CH3OH(g) → CH3OH*", "its_energy_eV": {"covered": {"rev-vdW-DF2": -1.09, "r²SCAN+rVV10": -1.3, "optB88-vdW": -1.11, "RPBE": -0.24, "range": "1.06 eV, 113% of their mean size (0.21 eV without RPBE)", "signs": "agree"}, "clean": {"rev-vdW-DF2": -0.92, "r²SCAN+rVV10": -1.11, "optB88-vdW": -0.93, "RPBE": -0.27}}, "rise_from_the_clean_face_eV": {"rev-vdW-DF2": -0.17, "r²SCAN+rVV10": -0.18, "optB88-vdW": -0.18, "RPBE": 0.03, "range": "0.21 eV, 150% of their mean size (0.01 eV without RPBE)", "signs": "too near zero to tell"}, "in_rev-vdW-DF2": {"bonded": "O to 1 Ir", "bonded_on_the_clean_face": "O to 1 Ir", "bonds_to_the_slab_Å": {"O5–Ir(s)": [2.17]}, "own_bonds_Å": {"C1–H2": 1.1, "C1–H3": 1.1, "C1–H4": 1.1, "C1–O5": 1.44, "O5–H6": 1.01}, "bader_charge_e": 0.1, "bader_charges_e": {"C1": 0.46, "H2": 0.03, "H3": 0.04, "H4": 0.02, "O5": -1.07, "H6": 0.61}, "work_function_eV": {"the_layer_alone": 4.23, "with_it": 4.24}, "wavenumbers_cm-1": "65 113 145 171 214 345 914 981 1113 1134 1391 1409 1430 1444 2925 2953 3018 3034", "to_the_nearest_spectators_Å": ["H6–O(l) 1.68", "H2–C(l) 2.84", "H2–H(l) 3.61"], "structure_Å": "C1 0.00 0.00 2.99; H2 -1.06 -0.13 2.72; H3 0.53 -0.95 2.87; H4 0.10 0.36 4.03; O5 0.64 0.95 2.11; H6 0.27 1.88 2.25; Ir(s) 0.62 0.62 -0.03; O(l) -0.22 3.48 2.06; C(l) -3.80 0.38 2.25; H(l) -3.72 -2.58 2.66"}, "notes": ["Some of the clean face's values are from a cell of another width."], "run_times": ["a search for a fragment's layers with the learned potential PET-MAD (260 atoms): 10,130 s on 16 vCPUs (AMD EPYC).", "anneals by molecular dynamics, and relaxations with a learned potential, and not DFT (162 atoms): 131 s on one shared H100.", "relaxations with a learned potential, and not DFT, 2 runs (162 to 168 atoms): 2 to 3 s each on one shared H100.", "rev-vdW-DF2 relaxation of a slab in our DFT code, 9 runs (162 to 168 atoms): 408 to 1,694 s each on 16 vCPUs (AMD EPYC).", "rev-vdW-DF2 single point on a slab in our DFT code, with a search for lower electronic states, 4 runs (162 to 168 atoms): 196 to 1,807 s each on 16 vCPUs (AMD EPYC, Intel Xeon).", "a search for a fragment's poses with the learned potential PET-MAD (126 atoms): 439 s on 16 vCPUs (AMD EPYC).", "a search for a fragment's poses among spectators with the learned potential PET-MAD (168 atoms): 1,504 s on 16 vCPUs (Intel Xeon).", "r²SCAN+rVV10 single point on a slab in our DFT code, with a search for lower electronic states, 2 runs (162 to 168 atoms): 277 to 373 s each on 16 vCPUs (AMD EPYC).", "optB88-vdW single point on a slab in our DFT code, with a search for lower electronic states, 2 runs (162 to 168 atoms): 114 to 160 s each on 16 vCPUs (AMD EPYC).", "RPBE single point on a slab in our DFT code, with a search for lower electronic states, 2 runs (162 to 168 atoms): 88 to 219 s each on 16 vCPUs (AMD EPYC, Intel Xeon).", "rev-vdW-DF2 force constants of an adsorbate by finite differences in our DFT code (168 atoms): 2,133 s on 16 vCPUs (AMD EPYC)."]}